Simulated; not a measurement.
{"subject": "Diffusion of one Os adatom on monolayer MoS₂", "series": ["Adatoms on monolayer MoS₂, in which the adatom changes", "Os adatoms on free-standing monolayers, in which the monolayer changes"], "substrate": "The cell has Mo₁₆S₃₂ and one adatom, in 12.69 × 12.69 Å at 60°, and is 18.6 Å high. The sheet is free-standing, with no atom held, and its unstrained r²SCAN+rVV10 lattice constant is 3.172 Å. The clean slab was relaxed in each semilocal method, also from one random shake, which found nothing lower by over 0.02 eV.", "method": {"r²SCAN+rVV10": "Plane-wave PAW in the DFT code, with a cutoff of 570 eV (the middle of a smooth one), 2 × 2 k-points centred on Γ, Gaussian smearing of 0.01 eV extrapolated to zero, and a dipole correction. Spin is collinear, with a free moment. Each site and saddle is converged to 0.03 eV/Å on DFT's own forces, and each saddle's DFT curvature along its path is negative or nearly zero, unless a doubt says otherwise. Forces had an SCF tolerance of 1e-6 eV an atom, which is looser than the default. Each energy had the default, and the program's search for lower electronic states.", "rev-vdW-DF2": "Converged in the same way at its own lattice constant (-0.1%), with a cutoff of 420 eV. r²SCAN+rVV10's points didn't give its barriers, so it had a search of its own, from those paths.", "PBEsol": "Converged in the same way at its own lattice constant (-1.0%), with a cutoff of 420 eV. r²SCAN+rVV10's points didn't give its barriers, so it had a search of its own, from those paths.", "HSE06+D3(BJ)": "Single points on r²SCAN+rVV10's structures, at 420 eV, with the search for lower electronic states. D3 has its published weights, under which its coefficients can jump along a path, so the barriers are HSE06's without it. Only each route's highest saddle was repeated.", "search": "The learned potential PET-MAD-S v1.6.0, corrected to this case's 21 r²SCAN+rVV10 points, proposed the structures. From 6 unlike places it found 2 sites and traced 1 path between sites. Exchange with the surface's atoms isn't covered. Every energy here is DFT's, but which sites a saddle joins, and the stability of each point in other directions, rest on that corrected potential.", "left_out": "The energies have no zero-point or thermal part, and no spin–orbit coupling. The cell is neutral, and the surface has no defects but those named."}, "known_errors": ["Against 87 measured barriers on flat faces, mostly of metals, r²SCAN+rVV10's median error is 26% (0.08 eV), more often too high than too low, which misses our mark of 20%. Between cases that share an adatom or a substrate and differ by over 0.1 eV, it has the right order in 169 of 186 pairs, with a mean error of 47% of the mean difference. The measurements have errors too, and those of different laboratories sometimes differ severalfold. Only 9 of them aren't on metals (Ge(001), Si(001), TiO2(110), graphene), and there the median error is 31% (0.09 eV), or 26% in PBEsol.", "Against 26 measured adsorption energies of metal atoms, nearly all on metals, r²SCAN+rVV10's median error is 26% (0.53 eV; always guessing the measured median gives 15%), and it binds too strongly in 21. That misses our mark of 10%.", "A harder search from other starts, begun on another potential, was made for 10 random cases of this sort. It changed 1 of 8 barriers by over 0.03 eV (+0.03 eV), and 1 more had a value in only one of the searches. Rearranged structures are only met by chance, and it met one over 0.1 eV below the usual search's lowest in none of those cases. In one its lowest site was 0.4 eV (15%) higher.", "In 5 random cases on sheets, a wider cell changed barriers by a mean of 0.01 eV (2% of their mean size) and at most 0.02 eV, and adsorption energies by a mean of 0.03 eV (1% of their mean size) and at most 0.08 eV. In 1 case the larger cell gave no barrier."], "meanings": "An adsorption energy is from the clean slab and the free atom, and is negative where the atom binds. A barrier for hopping is the highest saddle on the lowest route that was found from the adatom's lowest site to a copy of it, less that site's energy. A structure counts as rearranged, and not as a site, if an atom of the slab has left its place, or if the adatom lies over 2 Å below where it would touch the slab from above (by covalent radii).", "energies_eV": {"barrier for hopping, in the easiest direction": {"r²SCAN+rVV10": 1.462, "rev-vdW-DF2": 1.427, "PBEsol": 1.591, "HSE06": 1.38}, "adsorption energy": {"r²SCAN+rVV10": -2.911, "rev-vdW-DF2": -3.126, "PBEsol": -3.794, "HSE06+D3(BJ)": -2.81}}, "agreement_between_methods": ["The barrier for hopping spans 0.211 eV among these 4 methods, or 14% of their mean size.", "The adsorption energy spans 0.984 eV among these 4 methods, or 31% of their mean size.", "They agree on the sign of each energy that more than one of them gives."], "rates_per_second": {"about": "At 25, 100, 250 and 400 °C, for crossing one copy of that saddle from the site that its barrier counts from, by transition-state theory with no tunnelling or recrossing. Every method takes r²SCAN+rVV10's prefactors, which treat the adatom alone, on a held slab, as a quantum harmonic oscillator. The prefactors haven't been checked against measurements, and an error of 0.1 eV in a barrier changes a rate 49-fold at 25 °C and 5.6-fold at 400 °C.", "hopping, in the easiest direction": {"prefactor": "2.2e13, 2.2e13, 2.1e13, 2.1e13 (from vibrations of 4.3, 4.3 and 4.9 THz at the site, and 1.0 and 4.2 THz across the saddle)", "r²SCAN+rVV10": "4.2e-12, 3.9e-7, 1.7e-1, 2.4e2", "rev-vdW-DF2": "1.7e-11, 1.1e-6, 3.8e-1, 4.4e2", "PBEsol": "2.8e-14, 7.0e-9, 1.0e-2, 2.6e1", "HSE06": "1.0e-10, 5.0e-6, 1.1e0, 9.8e2", "fastest_over_slowest": "3.7e3, 7.1e2, 1.1e2, 38"}}, "routes_in_r²SCAN+rVV10": {"barrier for hopping, in the easiest direction": "Routes of this height span the whole plane. On the corrected potential one of them has 1 move, of 3.2 Å, and advances by (-3.2, 0.0) Å."}, "sites_and_saddles_in_r²SCAN+rVV10": {"lowest site": {"place": "the site above Mo", "nearest_neighbours_A": "3 S at 2.21, 1 Mo at 2.66", "height_over_the_clean_slab's_outermost_atom_A": 1.12, "most_displaced_atom_of_the_slab": "S, by 0.20 Å", "adatom's_Bader_charge_e": 0.4, "adatom's_Hirshfeld_moment_muB": 1.11, "cell's_moment_muB": 2.0, "highest_filled_and_lowest_empty_level_at_the_sampled_k_points_from_the_vacuum_eV": {"r²SCAN+rVV10": [-5.3, -4.58], "HSE06+D3(BJ)": [-5.47, -4.22]}, "atoms_around_the_adatom_A": "Os 0.00 0.00 0.00; S -1.71 0.99 -0.98; S 0.00 -1.97 -0.98; S 1.71 0.99 -0.99; Mo 0.00 0.00 -2.66; S -3.18 -1.84 -1.11; S 0.00 3.68 -1.11; S 3.18 -1.84 -1.11; Mo -3.18 -0.02 -2.68; Mo -1.61 -2.74 -2.68; Mo -1.57 2.77 -2.68; Mo 1.57 2.77 -2.68; Mo 1.61 -2.74 -2.68; Mo 3.18 -0.02 -2.68"}, "saddle of the hop": {"energy_over_the_lowest_site_eV": 1.462, "place": "a hexagon's centre", "nearest_neighbours_A": "1 S at 2.26, 1 S at 2.27, 1 S at 2.33", "height_over_the_clean_slab's_outermost_atom_A": 1.49, "most_displaced_atom_of_the_slab": "S, by 0.11 Å", "adatom's_Bader_charge_e": 0.36, "adatom's_Hirshfeld_moment_muB": 1.21, "cell's_moment_muB": 2.0, "highest_filled_and_lowest_empty_level_at_the_sampled_k_points_from_the_vacuum_eV": {"r²SCAN+rVV10": [-5.01, -4.33], "HSE06+D3(BJ)": [-5.15, -4.08]}, "adatom's_rough_share_of_the_motion_along_the_path": 0.86, "atoms_around_the_adatom_A": "Os 0.00 0.00 0.00; S 0.05 1.69 -1.50; S -1.45 -0.89 -1.50; S 1.55 -0.90 -1.49; Mo -1.56 0.89 -3.12; Mo 1.65 0.89 -3.11; Mo 0.05 -1.89 -3.11; S -3.10 1.79 -1.50; S 3.20 1.79 -1.50; S 0.05 -3.68 -1.50"}}, "in_the_other_searches": {"rev-vdW-DF2": {"lowest site": {"place": "the site above Mo", "nearest_neighbours_A": "3 S at 2.22, 1 Mo at 2.69", "size_of_the_adatom's_moment_muB": 1.02}, "saddle of the easiest hop": {"place": "0.6 Å from a hexagon's centre", "nearest_neighbours_A": "2 S at 2.22", "size_of_the_adatom's_moment_muB": 1.43}}, "PBEsol": {"lowest site": {"place": "the site above Mo", "nearest_neighbours_A": "3 S at 2.20, 1 Mo at 2.67", "size_of_the_adatom's_moment_muB": 1.04}, "saddle of the easiest hop": {"place": "0.7 Å from a hexagon's centre", "nearest_neighbours_A": "2 S at 2.19", "size_of_the_adatom's_moment_muB": 1.44}}}, "clean_surface": {"band_edges_on_a_Γ_centred_3x3_mesh_from_the_vacuum_eV": {"r²SCAN+rVV10": [-6.16, -4.39], "HSE06+D3(BJ)": [-6.38, -4.23]}, "the_same_at_the_k_points_of_the_adatom's_runs,_which_can_miss_the_edges": {"r²SCAN+rVV10": [-6.16, -4.2], "HSE06+D3(BJ)": [-6.42, -4.01]}}, "free_atom": {"moment_muB": {"r²SCAN+rVV10": 4.0, "rev-vdW-DF2": 4.0, "PBEsol": 4.0, "HSE06+D3(BJ)": 4.0}}, "run_times": ["r²SCAN+rVV10 scan of a sheet's lattice constant in the DFT code (3 atoms): 13 s on 8 vCPUs (AMD EPYC).", "r²SCAN+rVV10 relaxation of a clean slab (48 atoms): 111 s on 16 vCPUs (AMD EPYC).", "search for sites and paths on the learned potential PET-MAD-S v1.6.0 (49 atoms): 243 s on 8 vCPUs (AMD EPYC).", "r²SCAN+rVV10 single points that steer the search in the DFT code, 4 runs (49 atoms): 171 to 457 s each on 16 vCPUs (AMD EPYC, Intel Xeon).", "search for sites and paths on the learned potential PET-MAD-S v1.6.0, corrected to the DFT points so far, 8 runs (49 atoms): 94 to 168 s each on 8 vCPUs (AMD EPYC, Intel Xeon).", "r²SCAN+rVV10 points that settle a minimum, and its search for lower states, in the DFT code (49 atoms): 793 s on 16 vCPUs (Intel Xeon).", "r²SCAN+rVV10 points that settle a saddle, and its search for lower states, in the DFT code, 2 runs (49 atoms): 371 to 633 s each on 16 vCPUs (AMD EPYC, Intel Xeon).", "r²SCAN+rVV10 single point of a clean slab, with the search for lower states, in the DFT code (48 atoms): 135 s on 16 vCPUs (AMD EPYC).", "r²SCAN+rVV10 states of a free atom in the DFT code (1 atoms): 363 s on 8 vCPUs (AMD EPYC).", "r²SCAN+rVV10 single point of a clean slab, for its band edges, in the DFT code (48 atoms): 6 s on one H200.", "r²SCAN+rVV10 single points for the adatom's vibrations in the DFT code, 2 runs (49 atoms): 312 to 434 s each on 16 vCPUs (Intel Xeon).", "rev-vdW-DF2 scan of a sheet's lattice constant in the DFT code (3 atoms): 16 s on 8 vCPUs (AMD EPYC).", "rev-vdW-DF2 relaxation of a clean slab, 2 runs (48 atoms): 12 to 43 s each on 16 vCPUs (AMD EPYC).", "rev-vdW-DF2 single point of a clean slab, with the search for lower states, in the DFT code (48 atoms): 37 s on 16 vCPUs (AMD EPYC).", "rev-vdW-DF2 states of a free atom in the DFT code (1 atoms): 43 s on 8 vCPUs (AMD EPYC).", "rev-vdW-DF2 points that settle a minimum, and its search for lower states, in the DFT code, 2 runs (49 atoms): 156 to 183 s each on 16 vCPUs (AMD EPYC, Intel Xeon).", "rev-vdW-DF2 points that settle a saddle, and its search for lower states, in the DFT code (49 atoms): 248 s on 16 vCPUs (AMD EPYC).", "rev-vdW-DF2 single points that steer the search in the DFT code, 2 runs (49 atoms): 55 to 60 s each on 16 vCPUs (AMD EPYC).", "PBEsol scan of a sheet's lattice constant in the DFT code (3 atoms): 12 s on 8 vCPUs (AMD EPYC).", "PBEsol relaxation of a clean slab, 2 runs (48 atoms): 7 to 41 s each on 16 vCPUs (AMD EPYC).", "PBEsol single point of a clean slab, with the search for lower states, in the DFT code (48 atoms): 29 s on 16 vCPUs (AMD EPYC).", "PBEsol states of a free atom in the DFT code (1 atoms): 23 s on 8 vCPUs (AMD EPYC).", "PBEsol points that settle a minimum, and its search for lower states, in the DFT code, 2 runs (49 atoms): 68 to 252 s each on 16 vCPUs (AMD EPYC).", "PBEsol points that settle a saddle, and its search for lower states, in the DFT code (49 atoms): 206 s on 16 vCPUs (AMD EPYC).", "PBEsol single points that steer the search in the DFT code (49 atoms): 34 s on 16 vCPUs (AMD EPYC).", "HSE06+D3(BJ) single point of a clean slab, with the search for lower states, in the DFT code (48 atoms): 26 s on one H100.", "HSE06+D3(BJ) states of a free atom in the DFT code (1 atoms): 183 s on 8 vCPUs (Intel Xeon).", "HSE06+D3(BJ) single point of a clean slab, for its band edges, in the DFT code (48 atoms): 9 s on one H100.", "HSE06+D3(BJ) single points, with the search for lower states, in the DFT code (49 atoms): 2,848 s on 32 vCPUs (Intel Xeon)."]}